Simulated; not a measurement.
{"formula": "Mg2ZrSnO6", "space_group": "R3", "property": "large polarons", "method": {"name": "r²SCAN, by Fröhlich's model and Feynman's solution of it, from the band masses, the Born charges and the vibrations at Γ", "program": "dft", "known_error": "In our tests on six simple semiconductors and halides, the electrons' coupling lay within 20% of the value that follows from measurements in five (listed by Devreese, arXiv:cond-mat/0004497) and was half of it in CuCl (whose measured phonon we took from memory), and holes, edges of d or f bands and compounds of Pb, Bi or Po weren't tested."}, "notes": ["Spin–orbit coupling is left out. Where an edge is made of the levels of Sn, other than s levels, it can change that carrier's mass severalfold, and the other values change with the mass.", "Masses are in electron masses, at the polar phonons' energy from each band edge, and α is the Fröhlich coupling. The model leaves out short-range forces, which can trap a carrier whatever its α.", "Here k is in the reciprocal vectors of the cell that is given.", "The remaining notes are on the crystal's structure and ground state.", "The gap in r²SCAN is typically 20 to 30% too narrow, by our tests."], "structure": {"cell": {"a": 5.262, "c": 14.176}, "sites": [["Mg", "3a", 0, 0, 0], ["Mg", "3a", 0, 0, 0.4961], ["Zr", "3a", 0, 0, 0.2098], ["Sn", "3a", 0, 0, 0.7063], ["O", "9b", 0.0338, 0.3601, 0.7713], ["O", "9b", 0.0349, 0.6695, 0.2725]], "relaxed_in": "r²SCAN", "starting_structure": "a calculated one from the Alexandria database"}, "values": {"electron_frohlich_coupling": 1.79, "electron_polaron_binding_meV": 147, "electron_polaron_mass_m_e": null, "hole_frohlich_coupling": null, "hole_polaron_binding_meV": null, "hole_polaron_mass_m_e": null, "mean_longitudinal_polar_phonon_meV": 80}, "ground_state": {"method": "r²SCAN", "program": "dft", "energy_above_hull_meV_per_atom": 35, "magnetic_order": "none"}, "notes_on_the_results": {"notes": ["ε∞ is 3.84 and ε₀ is 14.1, and 1/ε∞ − 1/ε₀, as a mean over directions, is 0.189. The longitudinal polar modes that screen most lie between 49 and 92 meV.", "Electrons, at Γ: the conductivity mass is 0.54, and α uses ⟨√m⟩² = 0.52. Summed over the polar modes, α is 1.79, and with a mean phonon of 80 meV the length √(ħ/2mω) is 9.6 Å. The polaron is bound by 147 meV, and its mass is 0.76. Another valley at the zone-boundary point k = (0, 0.5, 1), 0.12 eV further from the gap, is left out. By another interpolation of the bands, summed over the whole zone with any other valleys, the conductivity mass is about 0.62 instead, so the polaron's mass counts as no value.", "Holes, at a point near k = (0.36, 0.18, 0.27): the conductivity mass is 6.1, and α uses ⟨√m⟩² = 5.8. Summed over the polar modes, α is 6.02, and with a mean phonon of 80 meV the length √(ħ/2mω) is 2.9 Å. The polaron is bound by 539 meV, and its mass is 46. By direction and band, the masses run from about 2.9 to 13 or more, so one mass stands for them only roughly. The polaron's binding and mass are unsure, since so strongly coupled a carrier may well trap itself and hop, which a large polaron's model doesn't describe. Many carriers would lie further from the edge than the band was followed, so the conductivity mass and the polaron's mass are rough. None of these numbers for the holes counts as a value, since in r²SCAN another valley at a point near k = (0, 0, 1.18), or a flat stretch of the band, lies within 0.05 eV of their edge, and the model leaves that out.", "Each band within 0.12 eV of an edge is calculated out to 0.4 Å⁻¹ from it, and interpolated smoothly between the calculated directions. The conductivity mass is from the carriers' mean squared speed in those bands, by Boltzmann's weights. Their kT is set to two fifths of the phonons' energy, so that a parabolic band's current would be carried at that energy.", "For the coupling and the range of masses, a band is taken as a parabola in each direction, which understates α and the polaron's mass where it flattens further out. Where it doesn't reach the phonons' energy, the parabola is fitted where it comes nearest to that, and is rough. In the coupling, a split-off band counts by its Boltzmann factor at 300 K, or is left out if it's over 0.04 eV away and flat in some direction. A polaron's mass is the conductivity mass times the factor that Feynman's whole solution gives for the ellipsoid that best fits its band."]}, "run_times": {"this_property": ["r²SCAN DFPT Γ-point phonons, permittivity and Born charges with their ground state (10 atoms, 98 k-points, further k-points of its own for the field's response): 14 s on 16 vCPUs (AMD EPYC).", "r²SCAN single point with band energies, 7 runs (10 atoms, 98 k-points): from 3 s (bands at 7 k-points) to 18 s (bands at 77 k-points) on 4 vCPUs, summing to 60 s.", "r²SCAN single point with band energies (10 atoms, 98 k-points, bands at 393 k-points): 9 s on 16 vCPUs (AMD EPYC).", "Together these used 10 vCPU-minutes."]}}